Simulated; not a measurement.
{"formula": "Cs3AgF5", "space_group": "P4/mbm", "property": "electric field gradients and quadrupole couplings", "method": {"name": "r²SCAN", "program": "dft", "known_error": "In our tests on 74 crystals, none a known magnet or with a U, 83 quadrupole couplings lay typically 10% from the measured ones, but small ones can be far off, and in four salts with nearly degenerate d orbitals Fe's Mössbauer splittings were mostly 1.6 to 3 times too large."}, "notes": ["The gradients are for atoms at rest. Vzz is the tensor's principal value of largest size. A coupling is the size of eQVzz/h, for the isotope's tabulated quadrupole moment Q (Stone, IAEA, INDC(NDS)-0833, 2021). A site's number counts its element's sites in the structure's order.", "The gradients are those of the magnetic state, whose order, uneven filling of the orbitals or slight distortion can give a site a gradient or an asymmetry that the structure's symmetry forbids. Where it makes a site's atoms differ, the largest is given. An NQR line leaves out the hyperfine field of that order, which would split it.", "The remaining notes are on the crystal's structure and ground state.", "r²SCAN can choose the wrong magnetic order, or give one to a crystal that really has none."], "caution": "The crystal's structure or ground state is in some doubt; see the notes after the results.", "structure": {"cell": {"a": 7.82, "c": 6.872}, "sites": [["Cs", "2a", 0, 0, 0], ["Cs", "4h", 0.1732, 0.6732, 0.5], ["Ag", "2d", 0, 0.5, 0], ["F", "2b", 0, 0, 0.5], ["F", "8k", 0.3644, 0.8644, 0.2056]], "relaxed_in": "r²SCAN", "starting_structure": "a calculated one from the Alexandria database"}, "values": {"sites": {"Cs1": {"Vzz_1e21_V_per_m2": -3.8, "asymmetry": 0.0, "Vzz_axis": "along c (towards a neighbouring F)", "isotope": "133Cs", "quadrupole_coupling_size_MHz": 0.315, "highest_NQR_line_MHz": 0.067}, "Cs2": {"Vzz_1e21_V_per_m2": -9.99, "asymmetry": 0.12, "Vzz_axis": "at right angles to c", "isotope": "133Cs", "quadrupole_coupling_size_MHz": 0.829, "highest_NQR_line_MHz": 0.177}, "Ag": {"Vzz_1e21_V_per_m2": 5.27, "asymmetry": 0.46}, "F1": {"Vzz_1e21_V_per_m2": 1.84, "asymmetry": 0.0}, "F2": {"Vzz_1e21_V_per_m2": 11.3, "asymmetry": 0.12}}}, "ground_state": {"method": "r²SCAN", "program": "dft", "energy_above_hull_meV_per_atom": 41, "magnetic_order": "ferromagnetic", "kind_of_order_is_decided_in_this_method": false}, "notes_on_the_results": {"notes": ["The remaining notes are on the crystal's structure and ground state.", "The magnetic order is undecided, since the lowest states are too close to rank with confidence.", "Without a U, the gap in r²SCAN of a compound with moments on an open d shell can be several times too narrow."]}, "run_times": {"this_property": ["r²SCAN single point with electric field gradients (18 atoms, 96 k-points, spin-polarised): 23 s on 16 vCPUs (AMD EPYC)."]}}